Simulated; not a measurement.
{"formula": "Sc3BiSb2", "space_group": "Immm", "property": "Mössbauer parameters", "of": {"nucleus": "121Sb"}, "method": {"name": "r²SCAN+rVV10", "program": "dft", "known_error": "In our tests its isomer shifts missed 16 measured ones by 0.5 mm/s on average, and its quadrupole couplings missed 83 measured ones of various elements, three of them Sb's, by 10% in the median."}, "notes": ["The parameters are for atoms at rest. Velocities are for the γ ray of 37.13 keV. The coupling is eQVzz, for the ground level's tabulated quadrupole moment Q of −543 mb (Stone, IAEA, INDC(NDS)-0833, 2021).", "The isomer shift is against InSb, from the density at the nucleus by a straight line that is fitted to the measured shifts of 16 sites. In our tests that line put InSb itself at +0.47 mm/s, and not at zero. How well it ranks similar crystals hasn't been tested.", "Spin–orbit coupling is left out, which can move the gradients at and beside Bi and Sb. In our tests it moved some heavy elements' by next to nothing, and Bi's in Bi₂Se₃ by over half."], "caution": "Some of these results are doubtful; see the notes after them.", "structure": {"cell": {"a": 4.17, "b": 5.902, "c": 12.525}, "sites": [["Sc", "2a", 0, 0, 0], ["Sc", "4i", 0, 0, 0.3293], ["Bi", "2d", 0.5, 0, 0.5], ["Sb", "4j", 0.5, 0, 0.1654]], "relaxed_in": "r²SCAN+rVV10", "starting_structure": "a calculated one from the Alexandria database"}, "values": {"sites": {"Sb": {"isomer_shift_mm_per_s": 1.33, "quadrupole_coupling_mm_per_s": -0.3, "Vzz_1e21_V_per_m2": 0.69, "asymmetry": 0.02, "Vzz_axis": "along b (towards a neighbouring Sc)"}}}, "ground_state": {"method": "r²SCAN+rVV10", "program": "dft", "energy_above_hull_meV_per_atom": 6, "magnetic_order": "none"}, "notes_on_the_results": {"notes": ["At Sb, a coarser mesh of k-points changes the quadrupole coupling by 0.02 mm/s.", "By Löwdin's projections, Sb's valence shell holds 1.61 s and 4.10 p electrons, of which the p orbital along the axis of Vzz holds 1.37 electrons, and the two across it 1.37 each on average. These counts move charge from anions to cations, so they compare only between sites with like neighbours, and to about 0.03 electron. In our tests an imbalance of under 0.2 electron followed the gradient poorly. In a few test crystals an s electron was worth about −19 mm/s of shift, and a p electron +1."]}, "run_times": {"this_property": ["r²SCAN+rVV10 single point with electric field gradients, 2 runs (6 atoms): 11 s (1,125 k-points) and 13 s (2,560 k-points) on 16 vCPUs (AMD EPYC).", "r²SCAN+rVV10 single point (6 atoms, 560 k-points): 22 s on 4 vCPUs (AMD EPYC).", "Together these used 7.9 vCPU-minutes."]}}